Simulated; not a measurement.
{"formula": "Na2Lu3(TeO3)4I3", "space_group": "P2/c", "property": "spin–orbit splittings at the band edges", "method": {"name": "r²SCAN with spin–orbit coupling", "program": "dft", "known_error": "In our tests on 11 semiconductors with no atom heavier than tellurium, r²SCAN's split-off energies were typically 5% under the measured ones (in Carrier and Wei, arXiv:cond-mat/0403409), while its gaps are usually too narrow, and its spin splittings have had only one test against measurement (Sakano et al., arXiv:1205.3005)."}, "notes": ["The bands, and so the gap, were made self-consistent with spin–orbit coupling, with no atom moved.", "The crystal has an inversion, which with time reversal keeps every level twofold, so no band's spins are split.", "r²SCAN puts lutetium's filled 4f level too high, so it may form the valence top here or mix into it, where a real crystal's doesn't.", "Coordinates of k are in the reciprocal axes of the conventional cell.", "The remaining notes are on the crystal's structure and ground state.", "The gap in r²SCAN is typically 20 to 30% too narrow, by our tests.", "With spin–orbit coupling a gap in r²SCAN is usually too narrow, so it needn't be nearer the real one than the gap without."], "caution": "The crystal's structure or ground state is in some doubt; see the notes after the results.", "structure": {"cell": {"a": 9.256, "b": 5.529, "c": 16.646, "beta": 89.95}, "sites": [["Na", "4g", 0.2965, 0.2349, 0.0877], ["Lu", "2e", 0, 0.2531, 0.25], ["Lu", "4g", 0.0009, 0.2471, 0.9154], ["Te", "4g", 0.2443, 0.2107, 0.434], ["Te", "4g", 0.2479, 0.2936, 0.7324], ["I", "2f", 0.5, 0.2422, 0.25], ["I", "4g", 0.4963, 0.2555, 0.9173], ["O", "4g", 0.1195, 0.0819, 0.3549], ["O", "4g", 0.1266, 0.4239, 0.8137], ["O", "4g", 0.1266, 0.4551, 0.4785], ["O", "4g", 0.1334, 0.043, 0.6877], ["O", "4g", 0.1526, 0.0083, 0.0068], ["O", "4g", 0.157, 0.4916, 0.1587]], "relaxed_in": "r²SCAN", "starting_structure": "a calculated one from the Materials Project"}, "values": {"r²SCAN_gap_without_the_coupling_eV": 2.51, "r²SCAN_gap_with_the_coupling_eV": 2.39, "valence_top_at": "near k = (0.08, 0.5, 0.5)", "conduction_bottom_at": "zone-boundary point k = (0.5, 0, 0)", "valence_spin_splitting_meV": 0, "valence_spin_splitting_coefficient_α_eV_Å": 0, "conduction_spin_splitting_meV": 0, "conduction_spin_splitting_coefficient_α_eV_Å": 0}, "ground_state": {"method": "r²SCAN", "program": "dft", "energy_above_hull_meV_per_atom": 0, "magnetic_order": "none"}, "notes_on_the_results": {"notes": ["Without the coupling, neither edge is a threefold level that lies clear of the other bands, so no split-off energy is given.", "The remaining notes are on the crystal's structure and ground state.", "The ground state's band edges weren't searched for again with spin–orbit coupling, so its gap with that may be too wide."]}, "run_times": {"this_property": ["r²SCAN+SOC single point with band energies (48 atoms, 12 k-points, with a search for the band edges over many further k-points): 2.0 min on 16 vCPUs (AMD EPYC)."]}}